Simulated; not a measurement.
{"formula": "Si2CN4", "space_group": "Aea2", "property": "a dopant's or impurity's charge states, levels and formation energy", "of": {"defect": "interstitial F"}, "series": ["Guests between the atoms in Si2CN4 (Aea2)", "F between the atoms in different crystals"], "results": {"r²SCAN": {"method": {"name": "r²SCAN supercell at one k-point, searched from several starting structures in PBEsol, corrected for its size, and set against HSE06's band edges, with the energies of the states that are stable or nearly so from a larger supercell of 168 atoms", "program": "VASP 6.6.1 for the supercells and the alignment of the band edges, and our DFT code for the host's permittivities, gap in HSE06 and competing phases, with our own scripts for the search, the relaxations and the size correction", "known_error": "As it's run here, against 10 measured levels of interstitials (all in Si or Ge), this method was 0.08 eV off on average, or 7% of the gap (18% at worst), where guessing mid-gap is 27% off. Any that it didn't find in the gap (2) count as at its edge. That passed our mark. The tests of the method as it's run here weren't blind: the calculation, and our rules for which values count, were refined after results on those cases had been seen, though nothing was fitted to them. Formation energies were checked only for 8 interstitial 3d metals in Si, and were 0.43 eV (16%) from measured ones on average, and mostly too low.", "formation_energies": "They are VASP's, all raised by 0.01 eV, which is our DFT code's difference from it on single points at a charge of −1, each with its own elements. That is because VASP's PAW files here are lighter."}, "values": {"host_band_gap_in_HSE06_eV": 5.77, "stable_charges": [0, -1], "transition_levels": [{"charges": "0/-1", "above_valence_band_eV": 1.57, "below_conduction_band_eV": 4.2}], "formation_energy_with_fermi_level_at_valence_band_top_eV": {"+1": 3.26, "0": 2.63, "-1": 4.2}, "formation_energy_with_fermi_level_in_mid_gap_eV": 1.32, "growth_for_these_energies": {"chemical_potentials_from_elements_at_0_K_eV": {"F": -3.57}, "in_equilibrium_with": ["the phases into which the crystal would decompose, in its place", "solid Si₃N₄ from the Materials Project", "solid SiNF from our own calculations"]}, "unpaired_electrons": {"0": 1, "-1": 0}, "capture_of_a_carrier": {"charge_before": 0, "captures": "electron", "zero_phonon_line_eV": 4.2, "relaxation_energy_eV": 1.34, "mean_phonon_energy_meV": null, "huang_rhys_factor": null, "classical_barrier_to_nonradiative_capture_eV": null, "emission_peak_if_radiative_eV": 2.86, "emission_width_at_300_K_eV": null}}, "bader_charges": {"method": "Bader's partition of r²SCAN's density in our DFT code, on VASP's structures and spins, in units of e. They are usually much smaller than formal charges.", "by_the_cell's_charge": {"0": {"guest": -0.88, "nearest_neighbours": [{"element": "Si", "count": 1, "mean_charge": 3.27, "in_the_perfect_crystal": 3.25}]}, "−1": {"guest": -0.89, "nearest_neighbours": [{"element": "Si", "count": 1, "mean_charge": 3.25, "in_the_perfect_crystal": 3.25}]}}}, "second_code": {"method": "Our DFT code repeated the stable states in r²SCAN as single points on VASP's structures and spins, with its own PAW files and its own energies of the elements. It then searched each for a lower electronic state, with the spin free and the atoms held. The structures, the band edges, any change in a larger supercell and any hydrogen-like estimate are taken from the first calculation, so those aren't checked.", "levels_above_valence_band": {"(0/−1)": {"VASP_eV": 1.57, "dft_eV": 1.59, "difference_as_percent_of_the_gap": 0.4}}, "formation_energy_from_the_elements_in_mid_gap": {"VASP_eV": -2.27, "dft_eV": -2.25, "difference_as_percent": 0.5}, "search_by_charge": {"0": "It found no state more than 0.05 eV lower.", "−1": "It found no state more than 0.05 eV lower."}}, "g0w0": {"method": "Our DFT code ran G₀W₀ from r²SCAN, without spin–orbit coupling, on the host's own cell, with a k-mesh of 3×3×3, and on the defect's closed shells, with the supercell's 84 sites and one k-point. A closed shell's quasiparticle gives the level with the atoms held, and our own code corrects that for the cell's size, taking its charge as a point. VASP's energy of the relaxation that follows is added where an electron leaves, and subtracted where one arrives. A level that takes several electrons at once is the mean of its steps. These levels weren't converged in the cell's size or checked against measurements, and a d or f level can depend strongly on the functional from which G₀W₀ starts.", "host's_gap_eV": 7.07, "levels": {"(0/−1)": {"r²SCAN's_level_as_percent_of_HSE06's_gap": 27, "G₀W₀'s_level_above_its_valence_band_eV": 1.6, "as_percent_of_its_gap": 23, "steps": [{"from_charge": -1, "to_charge": 0, "G₀W₀'s_level_with_the_atoms_held_eV": 0.81, "r²SCAN's_relaxation_energy_eV": 0.78, "change_in_a_larger_supercell_eV": 0.02, "doubt": "The guest has a host atom's site at a charge of 0 but not at −1, so this relaxation energy includes that rearrangement."}]}}}}, "HSE06": {"method": {"name": "HSE06 supercell at one k-point, with the atoms relaxed from where r²SCAN left them after a search in PBEsol, and corrected for its size, with r²SCAN's changes of energy in a larger supercell of 168 atoms", "program": "Our DFT code, after the semilocal runs in VASP 6.6.1, with our own scripts for the search, the relaxations and the size correction", "known_error": "As it's run here, against 9 measured levels of interstitials (all in Si or Ge), this method was 0.13 eV off on average, or 12% of the gap (28% at worst), where guessing mid-gap is 26% off. Any that it didn't find in the gap (2) count as at its edge. That missed our pass mark, since it lacked over a fifth of the levels. It gave no value for 1 more. The tests of the method as it's run here weren't blind: the calculation, and our rules for which values count, were refined after results on those cases had been seen, though nothing was fitted to them."}, "values": {"host_band_gap_eV": 5.78, "stable_charges": [0, -1], "transition_levels": [{"charges": "0/-1", "above_valence_band_eV": 1.49, "below_conduction_band_eV": 4.29}], "capture_of_a_carrier": {"charge_before": 0, "captures": "electron", "zero_phonon_line_eV": 4.29, "relaxation_energy_eV": 1.33, "mean_phonon_energy_meV": null, "huang_rhys_factor": null, "classical_barrier_to_nonradiative_capture_eV": null, "emission_peak_if_radiative_eV": 2.96, "emission_width_at_300_K_eV": null}}}, "DD-RSH-CAM": {"method": {"name": "DD-RSH-CAM supercell at one k-point, with the atoms relaxed from where r²SCAN left them after a search in PBEsol, and corrected for its size, with r²SCAN's changes of energy in a larger supercell of 168 atoms", "program": "Our DFT code, after the semilocal runs in VASP 6.6.1, with our own scripts for the search, the relaxations and the size correction", "known_error": "As it's run here, against 9 measured levels of interstitials (all in Si or Ge), this method was 0.23 eV off on average, or 20% of the gap (54% at worst), and mostly too high, where guessing mid-gap is 26% off. Any that it didn't find in the gap (2) count as at its edge. That missed our pass mark, since it lacked over a fifth of the levels. It gave no value for 1 more. The tests of the method as it's run here weren't blind: the calculation, and our rules for which values count, were refined after results on those cases had been seen, though nothing was fitted to them."}, "values": {"host_band_gap_eV": 7.46, "stable_charges": [1, 0, -1], "transition_levels": [{"charges": "+1/0", "above_valence_band_eV": 0.17, "below_conduction_band_eV": 7.29}, {"charges": "0/-1", "above_valence_band_eV": 2.75, "below_conduction_band_eV": 4.71}], "capture_of_a_carrier": {"charge_before": 0, "captures": "electron", "zero_phonon_line_eV": 4.71, "relaxation_energy_eV": 1.21, "mean_phonon_energy_meV": null, "huang_rhys_factor": null, "classical_barrier_to_nonradiative_capture_eV": null, "emission_peak_if_radiative_eV": 3.5, "emission_width_at_300_K_eV": null}}}}, "agreement": "The functionals r²SCAN, HSE06 and DD-RSH-CAM agree that this defect can turn negative (an acceptor level), but not on whether it can also turn positive (a donor level): in r²SCAN and HSE06 it is stable at a charge of 0 and −1; in DD-RSH-CAM at +1, 0 and −1. A level counts here however deep it is, and needn't dope the crystal. The one level that can be compared is (0/−1): r²SCAN, HSE06 and DD-RSH-CAM put it 27%, 26% and 37% of the way up their gaps, and differ by 11% of the gap. These results aren't independent: the hybrids start from r²SCAN's structures and spins, or from each other's, and try no other charge, and r²SCAN takes HSE06's band edges.", "formation_energy_from_the_elements_in_mid_gap": {"about": "The guest comes from its element at 0 K, and any atom that it replaces returns to its own, so no compound limits their chemical potentials. The Fermi level is in the middle of HSE06's gap, and each method has its own lowest charge there. The elements have r²SCAN's structures and magnetic orders in each method, but for weak moments and moves worth under 0.05 eV, and any change that r²SCAN found in a larger supercell is added in each. Unless it's noted otherwise, the r²SCAN and rev-vdW-DF2 values are VASP's, shifted by our DFT code's difference from it on single points in r²SCAN. The HSE06 value comes from the same code and supercells as its levels, with no dispersion forces. The rev-vdW-DF2 value comes from single points in VASP on r²SCAN's structures and spins, at each charge within 0.5 eV of the lowest in r²SCAN. HSE06's and rev-vdW-DF2's formation energies haven't been checked against measurements.", "r²SCAN": {"program": "VASP, shifted towards our DFT code", "charge": -1, "energy_eV": -2.25}, "HSE06": {"program": "our DFT code", "charge": -1, "energy_eV": -2.06, "by_charge_with_fermi_level_at_valence_band_top_eV": {"0": -0.66, "−1": 0.83}}, "rev-vdW-DF2": {"program": "VASP, shifted towards our DFT code", "charge": -1, "energy_eV": -2.4}, "agreement": {"on_the_sign": "they agree", "spread_eV": 0.34, "spread_as_percent_of_the_mean_size": 15}}, "explaining_quantities": {"about": "These are for the first supercell, and the charges that came out stable, except those whose energy is only an estimate. Each functional relaxes from the last one's structure, and stops once it's predicted to gain under 8 meV more (16 in r²SCAN, after its first step), so distances may be a few hundredths of an Å off its own minimum, or still the last one's. One k-point can split bonds that should be equal, by as much as 6% for a soft centre in a narrow gap, and so a splitting of that size doesn't show a real distortion. A guest's move off its site may be false too. Orbitals are Kohn–Sham ones at the supercell's one k-point, which misses the band edges, and count from that functional's own valence-band top with no correction for the cell's charge, so they aren't transition levels. The nearest atoms needn't all be bonded.", "host_band_edges_on_r²SCAN's_structure_with_the_mean_potentials_aligned": {"r²SCAN": {"valence_band_top_eV": 0.0, "conduction_band_bottom_eV": 4.94}, "HSE06": {"valence_band_top_eV": -0.61, "conduction_band_bottom_eV": 5.17}}, "host_static_permittivity_in_r²SCAN_principal_values": [5.0, 5.1, 8.9], "r²SCAN": {"moments_and_shares": "within VASP's atomic spheres", "by_charge": {"0": {"nearest_atoms_Å": {"Si": [1.59], "C": [2.48], "N": [2.6, 2.66]}, "largest_move_of_a_host_atom_Å": 2.29, "the_cell's_moment_μB": 1, "moment_on_the_guest_μB": 0.0, "highest_filled_orbital": {"eV": -0.01, "percent_on_the_guest": 0}, "lowest_empty_orbital": {"eV": 1.18, "percent_on_the_guest": 1}}, "-1": {"nearest_atoms_Å": {"Si": [1.72], "N": [2.37, 2.42], "C": [2.53]}, "largest_move_of_a_host_atom_Å": 0.85, "the_cell's_moment_μB": 0, "highest_filled_orbital": {"eV": 0.25, "percent_on_the_guest": 3}, "lowest_empty_orbital": {"eV": 5.1, "percent_on_the_guest": 0}}}}, "HSE06": {"moments_and_shares": "Hirshfeld's and Voronoi's, in our DFT code", "by_charge": {"0": {"nearest_atoms_Å": {"Si": [1.58], "C": [2.48], "N": [2.59, 2.66]}, "largest_move_of_a_host_atom_Å": 2.29, "the_cell's_moment_μB": 1, "moment_on_the_guest_μB": 0.0, "highest_filled_orbital": {"eV": -0.04, "percent_on_the_guest": 0}, "lowest_empty_orbital": {"eV": 2.06, "percent_on_the_guest": 1}}, "-1": {"nearest_atoms_Å": {"Si": [1.69], "N": [2.35, 2.41, 2.52]}, "largest_move_of_a_host_atom_Å": 0.85, "the_cell's_moment_μB": 0, "highest_filled_orbital": {"eV": 0.2, "percent_on_the_guest": 2}, "lowest_empty_orbital": {"eV": 5.96, "percent_on_the_guest": 0}}}}, "DD-RSH-CAM": {"moments_and_shares": "Hirshfeld's and Voronoi's, in our DFT code", "by_charge": {"+1": {"nearest_atoms_Å": {"N": [1.37, 2.55, 2.62], "C": [2.05]}, "largest_move_of_a_host_atom_Å": 0.27, "the_cell's_moment_μB": 0, "highest_filled_orbital": {"eV": -0.08, "percent_on_the_guest": 0}, "lowest_empty_orbital": {"eV": 5.3, "percent_on_the_guest": 14}}, "0": {"nearest_atoms_Å": {"Si": [1.55], "C": [2.5], "N": [2.57, 2.63]}, "largest_move_of_a_host_atom_Å": 2.33, "the_cell's_moment_μB": 1, "moment_on_the_guest_μB": 0.0, "highest_filled_orbital": {"eV": -0.03, "percent_on_the_guest": 0}, "lowest_empty_orbital": {"eV": 4.12, "percent_on_the_guest": 1}}, "-1": {"nearest_atoms_Å": {"Si": [1.66], "N": [2.31, 2.39, 2.49]}, "largest_move_of_a_host_atom_Å": 0.78, "the_cell's_moment_μB": 0, "highest_filled_orbital": {"eV": 0.16, "percent_on_the_guest": 2}, "lowest_empty_orbital": {"eV": 7.63, "percent_on_the_guest": 0}}}}}, "structure": {"host": {"relaxed_in": "r²SCAN", "relaxed_by": "our DFT code", "cell": {"a": 5.467, "b": 13.926, "c": 4.85}, "sites": [["Si", "8b", 0.097, 0.2023, 0], ["C", "4a", 0, 0, 0.0491], ["N", "8b", 0.0282, 0.0856, 0.0553], ["N", "8b", 0.1257, 0.228, 0.6543]], "starting_structure": "a calculated one from the Materials Project"}, "defect_in_r²SCAN": {"supercell_vectors_Å": [[10.935, 0.0, 0.0], [5.467, -6.963, -7.274], [5.467, 6.963, -7.274]], "the_16_nearest_atoms_from_the_guest_by_charge_Å": {"0": [["Si", 0.44, -1.52, 0.05], ["C", -0.08, 1.99, 1.47], ["N", 0.63, -1.95, -1.6], ["N", -0.78, -2.4, 0.87], ["N", -0.09, 1.23, 2.41], ["N", 1.95, -1.74, 0.85], ["N", -0.03, 2.72, 0.47], ["N", 2.36, 0.2, -2.02], ["Si", 2.1, -1.44, -2.33], ["Si", -2.3, -2.76, 0.12], ["N", -2.14, -2.42, -1.57], ["C", 2.59, 1.38, -2.09], ["Si", 2.13, -1.42, 2.54], ["N", -2.96, 0.17, -2.06], ["Si", -0.65, -2.83, -2.34], ["C", -2.83, 1.36, -2.06]], "-1": [["Si", 1.45, 0.8, 0.46], ["N", 1.99, -0.81, 0.99], ["N", 0.41, 2.03, 1.27], ["C", 1.44, -1.88, 0.87], ["N", 1.76, 1.35, -1.21], ["N", -0.99, 2.13, -1.21], ["Si", -1.09, 2.39, 0.49], ["N", -1.92, -0.52, -1.85], ["C", -1.67, -1.69, -1.73], ["N", -2.37, 1.49, 1.23], ["Si", 0.57, 2.38, -1.92], ["Si", -2.2, 1.14, -1.96], ["N", 0.92, -2.97, 0.81], ["N", -1.46, -2.87, -1.6], ["N", 3.06, 1.48, 1.23], ["N", -1.82, -0.52, 3.16]]}}}, "notes": {"on all the methods": ["Charges from +1 to −1 were calculated, in a supercell of 84 atoms whose images lie 10.9 Å apart. There, at one mean-value k-point, away from Γ, VASP relaxed 41 defect structures with PBEsol, and then, with r²SCAN, the best at each charge that the defect held. A relaxation stops, often at its first step in the second functional, once it is predicted to gain under 4 meV more in the first or 8 meV in the second (16 after its first step), and that gain is counted. One that runs out of steps may have up to 50 meV left. The size correction (after Kumagai and Oba) uses a static permittivity of 5.0 to 8.9 by axis. Of the structures in PBEsol, 16 began from random places, at charges of 0 and −1. Where PBEsol left other forms near the best there, the lowest few were relaxed in r²SCAN too. Last, three in PBEsol began from the best structure of a nearby charge. That stage, with its finds carried to nearby charges, lowered the first supercell's own state by 0.47 eV at 0.", "Only its likeliest places and some random ones were calculated, so a lower one may have been missed.", "A guest that takes a host atom's site, and leaves that atom between the others, can count as this defect too, but the search often misses such forms. The values aren't compared with those of the two as separate defects, which may cost less.", "At a charge of 0 it has in effect taken one N's site in the first supercell, so the atom without a site is the host's.", "Only the nearest neighbours are listed, so longer bonds may be left out.", "Every value leaves out spin–orbit coupling, which in r²SCAN hardly changes the host's gap.", "The host was relaxed with its symmetry kept. On a coarser k-mesh that both codes took, VASP's gap with the supercell's PAW files differs from our DFT code's in HSE06 by +0.001 eV (+0.0%), and in DD-RSH-CAM by +0.026 eV (+0.4%).", "DD-RSH-CAM's share of exact exchange comes from the electronic permittivity in r²SCAN, and wasn't made self-consistent. Fitted to the screening in the random-phase approximation on r²SCAN's bands, its inverse range is 1.31 Å⁻¹.", "The search can still miss a lower structure. In 91 settled defects of a random sample, twelve further random starting structures at each charge that they held lowered the least energy at some Fermi level by over 0.1 eV in 11, in r²SCAN's first supercell. The median of those falls was 0.4 eV (17% of the gap), and the largest 1.9 eV. Counting unstable charges too, 27 of 424 states fell by over 0.1 eV. This record's values include no such further random structures.", "At a charge of 0, the stage with random starts replaced the search's earlier state, for a gain of under 0.5 eV. That earlier state didn't go on to any larger supercell or hybrid, where it could be the lower. ", "To scale any error here, 0.1 eV is 1.7% of this crystal's gap in HSE06. The tests and other runs of ours that the methods' notes cite mostly used earlier builds of the programs."], "on r²SCAN": ["Aligned by the mean electrostatic potential, HSE06's valence-band top lies 0.61 eV below r²SCAN's, and its conduction-band bottom 0.23 eV above r²SCAN's, whose gap is 4.94 eV with the supercell's settings. Unless it is said below, a deep level stays put while those edges move, so its depth changes by that edge's shift.", "With r²SCAN, VASP also relaxed the states that are stable or nearly so in a larger supercell, of 168 atoms whose images lie 13.9 Å apart, and corrected them likewise. That changed their energies by 0.00 eV at 0, −0.01 eV at 0 with the hole trapped and +0.02 eV at −1. The results include those changes, while the structures and the relaxation that follows a capture are the first cell's. Any other charge takes the change of the nearest one that was repeated without a trapped carrier. Counting from the valence-band top, the first cell alone gave (0/−1) at 1.55 eV.", "At a charge of −1, it has 1 Si at 1.72 Å, and one N atom has moved 0.9 Å away from it. At a charge of 0, with one unpaired electron and 78% of the atoms' spin on two N, it has 1 Si at 1.59 Å, and one N atom has moved 2.3 Å away from it.", "At a charge of +1 it or the atoms near it can rearrange, but the best such structure that was found misses being stable by 0.63 eV where it comes nearest: it has 1 N at 1.45 Å.", "By these energies the crystal can't form from N₂ at 1000 K and 1 bar (−1.03 eV for N), so, of the growths that its competing phases allow, the one that needs the least of that gas is taken, whether or not it is the best. These energies put the crystal 82 meV per atom above its competing phases of other formulas, so it is taken as level with them, which narrows the chemical potentials' range or fixes them. From its element at 0 K, whatever else that would form, it costs 3.57 eV less.", "At a charge of 0 the defect can capture an electron from the conduction-band bottom, which frees 4.20 eV. The atoms then rearrange, by 11.1 amu^½ Å in mass-weighted distance, and give 1.34 eV to phonons, so the emission peaks at 2.86 eV. Of that relaxation, 0.30 eV is the correction for the cell's size, mostly for the ions' polarisation beyond it. The motion and its forces are only those within the cell. An atom moves by 1.5 Å or more, even to the nearest copy of the final structure. Any error in HSE06's gap passes into these energies. So this capture's relaxation probably includes a step from one well to another, which one pair of parabolas doesn't describe, and no phonon energy, Huang–Rhys factor, barrier or width is given. The electron is taken from its band's edge, though by this method it first traps itself in this crystal, by 1.38 eV, which would lower the zero-phonon line by as much. In our tests of an earlier version of this method in GaN, emission peaks were 0.15 to 0.9 eV too low, or 4 to 26% of its gap. The guest has a host atom's site at a charge of 0 but not at −1, so the zero-phonon line and any relaxation energy include that rearrangement, which a capture may not bring about.", "With the Fermi level less than 1.57 eV below the conduction-band bottom its energy is below zero, so it would form until it had pushed the Fermi level back. No growth is in equilibrium with so unstable a crystal. ", "HSE06 often makes so wide a gap too narrow, by a few tenths of an eV or, in the widest, by over 2 eV, so levels may lie further from one edge or both than is given, and one just inside the true gap may be missed. The edges' error also passes into the formation energies of charged states, and of those with a shallow or localised carrier.", "The chemical potentials rest on energies at 0 K in r²SCAN, by our DFT code, of the elements, the host and any competing phases, each relaxed within its symmetry and searched for lower magnetic states in small cells. Those phases were picked from lists of known and predicted crystals by earlier calculations and learned potentials' estimates, so one may have been missed. Unmeasured cells that seem to be only the host with a little of the guest weren't counted.", "The potentials depend on a compound of which our lists have no measured structure. If it isn't really so stable, the defect would usually cost less."], "on HSE06": ["Our DFT code then relaxed the perfect cell and four of the defect's structures in HSE06, on the same lattice. The perfect cell's atoms moved by up to 0.01 Å, which gained 0.07 eV, and the defect's structures were given the same moves beforehand. The valence-band top and the gap of 5.78 eV are HSE06's by our DFT code for the crystal's own cell, whose atoms were relaxed likewise, but on a k-mesh and with its symmetry kept. That widened the gap by 0.01 eV.", "At each structure's end our DFT code searched for a lower electronic state, with the net spin free. The atoms were held in that search, so it can miss a state that is lower only once they have moved. For the states that count it found none more than 0.03 eV lower.", "With r²SCAN, VASP also relaxed the states that are stable or nearly so in a larger supercell, of 168 atoms whose images lie 13.9 Å apart, and corrected them likewise. That changed their energies by 0.00 eV at 0 and +0.02 eV at −1. HSE06 wasn't run in that cell, and its energies at those charges are given the same changes. Any other charge takes the change of the nearest one that was repeated without a trapped carrier. Where its own hole is spread and not trapped, that state takes the change of the one without it.", "As the Fermi level rises through the gap, the defect's charge goes from 0 to −1. (0/−1) lies 1.49 eV above the valence-band top and 4.29 eV below the conduction-band bottom. No positive state was found to be stable in the gap (though the crossing (+1/0) lies only 0.45 eV inside the valence band).", "Counting from the valence-band top, the study from r²SCAN's energies, in HSE06's gap of 5.77 eV on r²SCAN's structure, has (0/−1) at 1.57 eV.", "At a charge of −1, it has 1 Si at 1.69 Å, and one N atom has moved 0.8 Å away from it. At a charge of 0, with one unpaired electron and 88% of the atoms' spin on two N, it has 1 Si at 1.58 Å, and one N atom has moved 2.3 Å away from it.", "At a charge of +1 it can rearrange, but the best such structure that was found misses being stable by 0.45 eV where it comes nearest: it has 1 N at 1.40 Å.", "The defect's own relaxation in HSE06 gained 0.08 eV at +1, 0.03 eV at 0 and 0.01 eV at −1.", "At a charge of 0 the defect can capture an electron from the conduction-band bottom, which frees 4.29 eV. The atoms then rearrange, by 11.1 amu^½ Å in mass-weighted distance, and give 1.33 eV to phonons, so the emission peaks at 2.96 eV. Of that relaxation, 0.30 eV is the correction for the cell's size, mostly for the ions' polarisation beyond it. The motion and its forces are only those within the cell. An atom moves by 1.5 Å or more, even to the nearest copy of the final structure. Any error in HSE06's gap passes into these energies. So this capture's relaxation probably includes a step from one well to another, which one pair of parabolas doesn't describe, and no phonon energy, Huang–Rhys factor, barrier or width is given. This hybrid's light, as it's calculated here, wasn't checked against measurement. The guest has a host atom's site at a charge of 0 but not at −1, so the zero-phonon line and any relaxation energy include that rearrangement, which a capture may not bring about.", "HSE06 often makes so wide a gap too narrow, by a few tenths of an eV or, in the widest, by over 2 eV, so levels may lie further from one edge or both than is given, and one just inside the true gap may be missed.", "The search can miss holes that are trapped on separate anions, and the hybrid was given a further start for them only where its notes say so, on one choice of atoms. So a state with several holes may lie lower than any here, by some tenths of an eV or more, which would move or add levels on the valence band's side."], "on DD-RSH-CAM": ["Our DFT code then relaxed the perfect cell and four of the defect's structures in DD-RSH-CAM, on the same lattice. The perfect cell's atoms moved by up to 0.05 Å, which gained 0.36 eV, and the defect's structures were given the same moves beforehand. The valence-band top and the gap of 7.46 eV are DD-RSH-CAM's by our DFT code for the crystal's own cell, whose atoms were relaxed likewise, but on a k-mesh and with its symmetry kept. That widened the gap by 0.04 eV. DD-RSH-CAM's share of exact exchange falls from 100% at short range to 30% at long range, which is the inverse of the crystal's electronic permittivity, and is half way between at 0.4 Å.", "At each structure's end our DFT code searched for a lower electronic state, with the net spin free. The atoms were held in that search, so it can miss a state that is lower only once they have moved. For the states that count it found none more than 0.03 eV lower.", "With r²SCAN, VASP also relaxed the states that are stable or nearly so in a larger supercell, of 168 atoms whose images lie 13.9 Å apart, and corrected them likewise. That changed their energies by 0.00 eV at 0 and +0.02 eV at −1. DD-RSH-CAM wasn't run in that cell, and its energies at those charges are given the same changes. Any other charge takes the change of the nearest one that was repeated without a trapped carrier. Where its own hole is spread and not trapped, that state takes the change of the one without it.", "As the Fermi level rises through the gap, the defect's charge goes from +1 to 0, then −1. (+1/0) lies 0.17 eV above the valence-band top and 7.29 eV below the conduction-band bottom. (0/−1) lies 2.75 eV above the valence-band top and 4.71 eV below the conduction-band bottom.", "Counting from the valence-band top, the study from r²SCAN's energies, in HSE06's gap of 5.8 eV, has (0/−1) at 1.57 eV. That puts (0/−1) 4.20 eV below HSE06's conduction-band bottom.", "At a charge of −1, it has 1 Si at 1.66 Å, and one N atom has moved 0.8 Å away from it. At a charge of 0, with one unpaired electron and 87% of the atoms' spin on two N, it has 1 Si at 1.55 Å, and one N atom has moved 2.3 Å away from it. At a charge of +1, it has 1 N at 1.37 Å.", "The defect's own relaxation in DD-RSH-CAM gained 0.30 eV at +1, 0.13 eV at 0 and 0.10 eV at −1.", "At a charge of 0 the defect can capture an electron from the conduction-band bottom, which frees 4.71 eV. The atoms then rearrange, by 11.3 amu^½ Å in mass-weighted distance, and give 1.21 eV to phonons, so the emission peaks at 3.50 eV. Of that relaxation, 0.30 eV is the correction for the cell's size, mostly for the ions' polarisation beyond it. The motion and its forces are only those within the cell. An atom moves by 1.5 Å or more, even to the nearest copy of the final structure. Any error in DD-RSH-CAM's gap passes into these energies. So this capture's relaxation probably includes a step from one well to another, which one pair of parabolas doesn't describe, and no phonon energy, Huang–Rhys factor, barrier or width is given. This hybrid's light, as it's calculated here, wasn't checked against measurement. The guest has a host atom's site at a charge of 0 but not at −1, so the zero-phonon line and any relaxation energy include that rearrangement, which a capture may not bring about.", "In the study in r²SCAN, the last hole at a charge of +1 is bound hardly more deeply, if at all, than one that traps itself in the perfect crystal, which gains 0.30 eV with its self-interaction avoided. So it may belong or pass to the host, and that charge may not be stable.", "The search can miss holes that are trapped on separate anions, and the hybrid was given a further start for them only where its notes say so, on one choice of atoms. So a state with several holes may lie lower than any here, by some tenths of an eV or more, which would move or add levels on the valence band's side."]}, "run_times": ["HSE06 single point, with a search for lower states, in our DFT code, 2 runs (84 to 85 atoms): 158 to 302 s each on 8 vCPUs (Intel Xeon).", "HSE06 relaxation, with a search for lower states, in our DFT code, 6 runs (84 to 85 atoms): 341 to 1,106 s each on 8 vCPUs (AMD EPYC, Intel Xeon).", "HSE06 band edges of the host in our DFT code, 2 runs (14 atoms): 19 to 24 s each on 16 vCPUs (AMD EPYC, Intel Xeon).", "HSE06 relaxation of the host's own cell in our DFT code (14 atoms): 46 s on 8 vCPUs (Intel Xeon).", "DD-RSH-CAM single point, with a search for lower states, in our DFT code, 2 runs (84 to 85 atoms): 126 to 333 s each on 8 vCPUs (AMD EPYC).", "DD-RSH-CAM relaxation, with a search for lower states, in our DFT code, 6 runs (84 to 85 atoms): 469 to 3,955 s each on 8 vCPUs (AMD EPYC, Intel Xeon).", "DD-RSH-CAM band edges of the host in our DFT code, 2 runs (14 atoms): 31 to 50 s each on 16 vCPUs (AMD EPYC, Intel Xeon).", "DD-RSH-CAM relaxation of the host's own cell in our DFT code (14 atoms): 86 s on 8 vCPUs (AMD EPYC).", "HSE06 single point of a reference in our DFT code (2 atoms): 5 s on 8 vCPUs (AMD EPYC).", "r²SCAN single point, with a search for lower states, in our DFT code, 3 runs (84 to 85 atoms): 45 to 149 s each on 8 vCPUs (AMD EPYC).", "r²SCAN single point of a reference in our DFT code (2 atoms): 5 s on 8 vCPUs (AMD EPYC).", "G₀W₀ of the host in our DFT code (14 atoms): 13 s on 16 vCPUs (AMD EPYC).", "G₀W₀ of a doped supercell in our DFT code (85 atoms): 79 s on 16 vCPUs (AMD EPYC)."]}